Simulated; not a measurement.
{"formula": "HfP2O7", "space_group": "P2_1/c", "property": "refractive index and optical absorption", "method": {"name": "r²SCAN by independent particles, moved to HSE06's gap, without excitons, local fields, phonons or spin–orbit coupling", "program": "dft", "known_error": "In our tests on 54 crystals with direct gaps over 1.2 eV, it missed the refractive index measured below the gap by 3% on average, while Abbe numbers were about a quarter too high, and absorption near the edge was often only half the measured."}, "notes": ["The onsets share the error of HSE06's gap. In our tests on 19 crystals other than halides to which it gave over 6 eV, HSE06 missed the measured gap, mostly an edge of absorption, by 0.65 eV on average, and was usually too narrow.", "The remaining notes are on the crystal's structure and ground state.", "The gap in r²SCAN is typically 20 to 30% too narrow, by our tests."], "caution": "The crystal's structure or ground state is in some doubt; see the notes after the results.", "values": {"refractive_index_at_long_wavelengths": 1.6, "electronic_permittivity": 2.56, "refractive_index_at_589_nm": 1.61, "refractive_index_at_589_nm_by_polarisation": {"along b": 1.61, "perpendicular to the ab plane": 1.61, "along a": 1.63}, "birefringence_at_long_wavelengths": 0.016, "birefringence_at_589_nm": 0.018, "abbe_number": 61, "onset_of_direct_absorption_at_1_per_μm_eV": 7.32, "onset_above_band_gap_eV": 0.2, "onset_of_direct_absorption_at_10_per_μm_eV": 7.6, "direct_absorption_at_589_nm_per_μm": 0, "efficiency_of_an_ideal_solar_cell_0.5_μm_thick_by_direct_absorption_percent": 0.0}, "structure": {"cell": {"a": 5.36, "b": 12.884, "c": 10.101, "beta": 122.06}, "sites": [["Hf", "4e", 0.1001, 0.1485, 0.3408], ["P", "4e", 0.3165, 0.6896, 0.5678], ["P", "4e", 0.4262, 0.0267, 0.6949], ["O", "4e", 0.1145, 0.6763, 0.3936], ["O", "4e", 0.1771, 0.7457, 0.1367], ["O", "4e", 0.1775, 0.525, 0.1996], ["O", "4e", 0.3187, 0.1147, 0.5778], ["O", "4e", 0.3585, 0.575, 0.6359], ["O", "4e", 0.3874, 0.0511, 0.3268], ["O", "4e", 0.3827, 0.2296, 0.8867]], "relaxed_in": "r²SCAN", "starting_structure": "a calculated one from the Materials Project"}, "ground_state": {"method": "r²SCAN", "program": "dft", "energy_above_hull_meV_per_atom": 0, "magnetic_order": "none"}, "notes_on_the_results": {"notes": ["Every transition is moved up by 1.23 eV, which makes the least direct gap 7.12 eV, as in HSE06. That is also its band gap.", "The transition across r²SCAN's least direct gap, at Γ, is forbidden or nearly so: its Kane energy 2|p|²/m is under 0.01 eV. The first transition at that point whose mean Kane energy is 1 eV or more lies 0.41 eV higher.", "Some polarisation reaches 1 per μm at 7.25 eV, and at 7.48 eV all of them do, a spread of 0.22 eV. The first polarisation lies at 5° from a and the last perpendicular to the ab plane, 86° apart.", "Up to 14 eV, the mean ε₂, smoothed by 0.1 eV, has peaks of 3.3 at 8.3 eV and 2.7 at 12.8 eV.", "The remaining notes are on the crystal's structure and ground state.", "Learned potentials relaxed some other structures of this formula and put them higher, and DFT didn't calculate them, so one may still be lower."]}, "run_times": {"this_property": ["HSE06 single point with band energies (40 atoms, 12 k-points, bands at 6 k-points): 47 s on 16 vCPUs (AMD EPYC).", "r²SCAN single point with independent-particle optics (40 atoms, 36 k-points, 18-point k-mesh for the optics, 309 bands, k·p interpolation between the k-points): 68 s on 16 vCPUs (AMD EPYC).", "r²SCAN single point with independent-particle optics (40 atoms, 36 k-points, 1 k-point for the optics, 104 empty bands): 44 s on 16 vCPUs (AMD EPYC).", "Together these used 42 vCPU-minutes."]}}